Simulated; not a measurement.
{"formula": "CsRbKSb", "space_group": "P-3m1", "property": "spin–orbit splittings at the band edges", "method": {"name": "r²SCAN with spin–orbit coupling", "program": "dft", "known_error": "In our tests on 11 semiconductors with no atom heavier than tellurium, r²SCAN's split-off energies were typically 5% under the measured ones (in Carrier and Wei, arXiv:cond-mat/0403409), while its gaps are usually too narrow, and its spin splittings have had only one test against measurement (Sakano et al., arXiv:1205.3005)."}, "notes": ["The bands, and so the gap, were made self-consistent with spin–orbit coupling, with no atom moved.", "The crystal has an inversion, which with time reversal keeps every level twofold, so no band's spins are split.", "The remaining notes are on the crystal's structure and ground state.", "Without spin–orbit coupling, a narrow gap in r²SCAN+rVV10 of a compound of Sb, Te, Hg or Tl can be too wide as well as too narrow."], "caution": "The crystal's structure or ground state is in some doubt; see the notes after the results.", "values": {"r²SCAN_gap_without_the_coupling_eV": 0.65, "r²SCAN_gap_with_the_coupling_eV": 0.61, "valence_top_at": "M", "conduction_bottom_at": "Γ", "valence_spin_splitting_meV": 0, "valence_spin_splitting_coefficient_α_eV_Å": 0, "conduction_spin_splitting_meV": 0, "conduction_spin_splitting_coefficient_α_eV_Å": 0}, "structure": {"cell": {"a": 6.154, "c": 11.565}, "sites": [["Cs", "2d", "1/3", "2/3", 0.0863], ["Rb", "2d", "1/3", "2/3", 0.4174], ["K", "2c", 0, 0, 0.2638], ["Sb", "2d", "1/3", "2/3", 0.7416]], "relaxed_in": "r²SCAN+rVV10", "starting_structure": "a calculated one from the Open Quantum Materials Database"}, "ground_state": {"method": "r²SCAN+rVV10", "program": "dft", "energy_above_hull_meV_per_atom": 23, "magnetic_order": "none"}, "notes_on_the_results": {"notes": ["Without the coupling, neither edge is a threefold level that lies clear of the other bands, so no split-off energy is given.", "The remaining notes are on the crystal's structure and ground state.", "Another structure of this formula, one from Alexandria in space group F-43m, lies 21 meV per atom below the crystal."]}, "run_times": {"this_property": ["r²SCAN single point, 2 runs (8 atoms): 7 s (36 k-points) and 17 s (144 k-points) on 4 vCPUs (Intel Xeon).", "r²SCAN single point with band energies (8 atoms, 75 k-points, bands at 68 k-points): 5 s on 16 vCPUs (AMD EPYC).", "r²SCAN single point with band energies (8 atoms, 75 k-points, bands at 21 k-points): 16 s on 4 vCPUs (Intel Xeon).", "r²SCAN+SOC single point with band energies (8 atoms, 75 k-points, with a search for the band edges over many further k-points): 14 s on 16 vCPUs (Intel Xeon).", "Together these used 7.7 vCPU-minutes."]}}